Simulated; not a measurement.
{"formula": "LaO", "space_group": "P6_3/m", "property": "electric field gradients and quadrupole couplings", "method": {"name": "r²SCAN+rVV10", "program": "dft", "known_error": "In our tests on 74 crystals, 83 quadrupole couplings of various elements lay typically 10% from the measured ones, and within 25% four times in five, though small ones can be far off."}, "notes": ["The gradients are for atoms at rest. Vzz is the tensor's principal value of largest size. A coupling is the size of eQVzz/h, for the isotope's tabulated quadrupole moment Q (Stone, IAEA, INDC(NDS)-0833, 2021)."], "caution": "Some of these results are doubtful; see the notes after them.", "values": {"sites": {"La": {"Vzz_1e21_V_per_m2": 24.6, "asymmetry": 0.35, "Vzz_axis": "at right angles to c", "isotope": "139La", "quadrupole_coupling_size_MHz": 122, "highest_NQR_line_MHz": 25.9}, "O": {"Vzz_1e21_V_per_m2": 0.44, "asymmetry": 0.27, "isotope": "17O", "quadrupole_coupling_size_MHz": 0.272, "highest_NQR_line_MHz": 0.081}}}, "structure": {"cell": {"a": 9.137, "c": 4.142}, "sites": [["La", "6h", 0.1078, 0.4127, 0.25], ["O", "6h", 0.0337, 0.6361, 0.25]], "relaxed_in": "r²SCAN+rVV10", "starting_structure": "a calculated one from the Alexandria database"}, "ground_state": {"method": "r²SCAN+rVV10", "program": "dft", "energy_above_hull_meV_per_atom": 124, "magnetic_order": "none"}, "notes_on_the_results": {"notes": ["At O, a coarser mesh of k-points may change the gradient by up to a quarter, or by 0.04 × 10²¹ V/m² where it is small.", "The remaining notes are on the crystal's structure and ground state.", "The crystal lies 124 meV per atom above another structure of this formula, one from the Materials Project in space group Fm-3m."]}, "run_times": {"this_property": ["r²SCAN+rVV10 single point with electric field gradients, 2 runs (12 atoms): 9 s (735 k-points) and 9 s (432 k-points) on 16 vCPUs (AMD EPYC)."]}}